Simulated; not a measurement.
{"series": "Guests put into the same voids of amorphous Pd₈₀Si₂₀, in which only the guest changes", "guest": "Ga", "host": "amorphous Pd₈₀Si₂₀", "what": "One extra Ga atom, put in turn into each cell's roomiest void and the roomiest that lies 4.5 Å or more from that, and the lowest way that was found out of the place in which it comes to rest. That can be the site of a host atom, which it has pushed away. These are single hops, often uphill or with neighbours moving too, and not a path across the film.", "method": "Plane-wave PAW DFT in our DFT code, in neutral cells at the host's own lattice, with a Gaussian smearing of 0.1 eV and no vibrational terms. r²SCAN relaxed the atoms to about 0.025 eV/Å, and ran climbing-image elastic bands to 0.06, at the one k-point (¼, ¼, ¼) and without the program's default test that a top has only one unstable direction. Its energies are single points with a search for lower electronic states, on a shifted 2×2×2 mesh, with a smooth cutoff centred on 510 eV, and are extrapolated to no smearing. PBEsol and RPBE have the same structures, scaled to the host's volume in that functional, with no relaxation or search of their own, so a very low barrier can come out negative. They start from r²SCAN's state, or for a foreign guest from V to Ni afresh, with a moment on it.", "search": "The learned potential PET-MAD-S 1.6 let the guest fall, up to six times, to any lower state that it found within 2 Å or behind a barrier under 0.3 eV. It then pulled it in up to 16 directions until it rested in a well 2 Å or more away, and relaxed up to six of those paths. r²SCAN ran up to four of the lowest. From r²SCAN's start, another learned potential then made bands to up to 32 points around the guest, and r²SCAN ran up to three of the lowest. Where r²SCAN met a lower start, both searches proposed again from there, for up to six rounds in all. r²SCAN's lowest band from the last start that moves the guest 1.8 Å or more is given, with any that ends in a well preferred.", "definitions": "The solution energy is the cell's with the guest, less the host's and that of an atom of the guest's element. Where the host relaxed to a lower state once the guest was taken out, that state is the reference (host_settled_by_eV). The barrier is the path's top over its start, and the top over the element is the sum of those two. Any settling of the glass along the path counts in its top and end. An element's reference is its crystal, relaxed in each functional: orthorhombic (α) Ga. A rate is (kT/h) exp(−barrier/kT), with that prefactor assumed, for a guest that is already at the start. It ignores the hop back, and so is no rate of diffusion. Neighbours lie within 0.45 Å of the sum of the two covalent radii. Charges and volumes are Bader's, and are null where the program warned of unstable basins at or beside the guest, and for Be, whose charges proved erratic. Moments are Hirshfeld's, and in a host that is otherwise no magnet a small one on the cell alone may be an artefact. atoms_near lists those within 3.6 Å of the guest, by their x, y and z from it in Å. band is at the one k-point, and gives each image's distance of the guest from its start in Å, and its energy in eV. Of the other bands, an unfinished one was usually stopped as too high, so its top is no saddle, and one to no well ends under 0.05 eV below its top. band's_warnings are the program's own codes. estimated_change_at_a_relaxed_volume_eV comes from the pressures and the bulk modulus, and isn't included in any value.", "lab_check": "This missed its check. In 16 scored cases in Pd–Cu–Si and Fe–Ni–B glasses, the main method's mean barrier was on average 58% from the measured activation energy of diffusion (as tabulated by Faupel et al., Rev. Mod. Phys., 2003), and too low in all, where our mark was 25%. So these single hops' barriers and rates shouldn't be taken for those of long-range diffusion. Changes between guests in one glass were off by a mean of 0.84 eV, or 95% of their measured size, and 29 of the 45 over 0.3 eV had the right sign. No solution energy was checked.", "known_errors": "Sites differ, so in nitrides and carbides a case's mean solution energy has a standard error of about 0.24 eV (34% of its typical size), and its mean barrier one of 0.23 eV (18%). In other hosts those are 0.16 eV (26%) and 0.18 eV (16%). A missed path leaves a barrier too high, and a missed site leaves a solution energy too high and usually its barrier too low. A settling of the glass that no run exposed counts as binding, and leaves a solution energy too low. The later rounds of the search lowered the first round's top by over 0.1 eV in 161 of 791 voids. In 5% of hops the motion across the top is chiefly the host's, so the barrier of the guest's own step may differ. In 15 cases, a search twice as hard from another seed moved 90 solution energies by a mean of 0.24 eV (31% of their mean size): 22 down and 14 up by over 0.1 eV, and at worst by 2.0. It moved 88 barriers by a mean of 0.29 eV (22% of their mean size): 22 down and 24 up by over 0.1 eV, and at worst by 2.5. It moved those 15 cases' mean barriers by a mean of 0.16 eV (12% of their mean size). Going from the one k-point to the mesh moved 1309 barriers of voids and vacancies by a mean of 0.05 eV (5% of their mean size), and a 3×3×3 mesh then moved 16 voids' barriers by a mean of 0.02 eV (1% of their mean size). VASP's r²SCAN, on the same structures, differed from 23 barriers by a mean of 0.005 eV (0.5% of their mean size). The test of a top's order left 13 voids' barriers unchanged, 12 of them in metallic glasses. Three more, in trial cells of nitrides, gave no comparison, as the repeat found a lower start. No larger cell was tried.", "the_host": {"cells": "3 periodic cells with no surface, chosen from four or five for a low energy and no strong Bragg peak, though so small a cell can be partly ordered or demixed. Learned potentials quenched them from the melt (NEP89, under 1 GPa, at about 2 and 8 K/ps). The learned PET-MAD-S 1.6 annealed each briefly and kept whichever of 490 or more local disturbances, swaps of unlike atoms among them, lowered it, and r²SCAN relaxed it to about zero stress. Such a glass can still settle further, and a deposited film can be more porous, less pure or crystalline.", "atoms_in_a_cell": {"Pd": 80, "Si": 20}, "in_r²SCAN_without_spin": {"density_g_cm3": 10.2, "one_cell's_rough_bulk_modulus_GPa": 170, "states_at_the_Fermi_level_per_eV_and_atom": 0.42, "mean_Bader_charges_e": {"Pd": -0.27, "Si": 1.08}}}, "over_the_voids": {"solution_energy_eV": {"count": 6, "mean": {"r²SCAN": -0.92, "PBEsol": -1.06, "RPBE": -0.91}, "r²SCAN's_range": [-1.13, -0.71], "r²SCAN's_standard_error": 0.06, "methods'_agreement_beyond_0.05_eV": {"on_each_member's_sign": {"agree": 6, "disagree": 0}, "on_each_pair's_order": {"agree": 12, "disagree": 1, "too_close_to_tell": 2}}}, "barrier_eV": {"count": 6, "mean": {"r²SCAN": 0.8, "PBEsol": 0.87, "RPBE": 0.75}, "r²SCAN's_range": [1.04], "r²SCAN's_standard_error": 0.09, "methods'_agreement_beyond_0.05_eV": {"on_each_member's_sign": {"agree": 6, "disagree": 0}, "on_each_pair's_order": {"agree": 12, "disagree": 2, "too_close_to_tell": 1}}}, "top_over_the_element_eV": {"count": 6, "mean": {"r²SCAN": -0.12, "PBEsol": -0.19, "RPBE": -0.16}, "r²SCAN's_range": [0.05], "r²SCAN's_standard_error": 0.08, "methods'_agreement_beyond_0.05_eV": {"on_each_member's_sign": {"agree": 3, "disagree": 1, "too_close_to_tell": 2}, "on_each_pair's_order": {"agree": 6, "disagree": 1, "too_close_to_tell": 8}}}}, "voids": [{"cell": 1, "took_the_site_of_a_host_atom": "Pd", "solution_energy_eV": {"r²SCAN": -1.13, "PBEsol": -1.26, "RPBE": -1.13}, "barrier_eV": {"r²SCAN": 0.99, "PBEsol": 1.12, "RPBE": 0.96}, "top_over_the_element_eV": {"r²SCAN": -0.14, "PBEsol": -0.14, "RPBE": -0.17}, "end_over_start_eV": {"r²SCAN": 0.71, "PBEsol": 0.7, "RPBE": 0.64}, "log10_of_the_hop's_rate_per_s": {"100 °C": {"r²SCAN": -0.5, "PBEsol": -2.2, "RPBE": -0.1, "spread": 2.1}, "400 °C": {"r²SCAN": 5.7, "PBEsol": 4.8, "RPBE": 6.0, "spread": 1.2}}, "in_r²SCAN": {"start's_distance_from_the_void_Å": 4.9, "at_the_start": {"neighbours": {"Pd": {"count": 8, "shortest_Å": 2.52, "mean_Å": 2.61}}, "charge_e": 0.71, "volume_Å³": 11.9, "moment_μB": 0.0}, "host_atoms_displaced_over_1_Å_at_the_start": {"Pd": 5, "Si": 1}, "rise_in_the_cell's_pressure_on_insertion_GPa": 1.84, "estimated_change_at_a_relaxed_volume_eV": {"solution_energy": -0.09, "barrier": -0.05}, "at_the_top": {"neighbours": {"Pd": {"count": 8, "shortest_Å": 2.45, "mean_Å": 2.52}, "Si": {"count": 1, "shortest_Å": 2.77, "mean_Å": 2.77}}, "charge_e": 0.68, "volume_Å³": 10.8, "moment_μB": 0.0, "atoms_near": "Pd 2.29 0.42 -0.76; Pd 1.58 -0.31 1.89; Pd 0.00 -2.41 0.61; Pd -2.40 -0.30 -0.62; Pd -0.73 1.69 -1.68; Pd -0.18 -1.34 -2.14; Pd -1.14 0.39 2.29; Pd 0.86 2.39 0.73; Si -1.91 1.91 0.65; Si 1.64 -2.53 -1.09; Si 3.08 1.33 1.21"}, "moving_most_across_the_top": "Pd, 2.5 Å from the guest", "at_the_end": {"neighbours": {"Pd": {"count": 8, "shortest_Å": 2.48, "mean_Å": 2.58}}, "charge_e": 0.7, "volume_Å³": 11.3, "moment_μB": 0.0}, "jump_Å": 2.81, "neighbours_left_behind": 5, "other_atoms_that_moved_over_1_Å": ["Pd 2.0", "Pd 1.7", "Pd 1.6", "Pd 1.4", "Pd 1.1", "Si 1.0", "Pd 1.0"], "band": [[0.0, 0.0], [0.4, 0.15], [1.1, 0.52], [1.6, 0.55], [1.9, 0.61], [2.1, 0.79], [2.3, 0.92], [2.6, 0.82], [2.9, 0.68], [2.8, 0.69], [2.8, 0.62]], "other_bands'_tops_eV": ["1.03", "1.10", "1.98", "1.48 (unfinished)", "2.09 (unfinished)"], "moved_with_spin": false, "rise_in_the_cell's_pressure_from_start_to_top_GPa": 0.48}}, {"cell": 1, "solution_energy_eV": {"r²SCAN": -0.99, "PBEsol": -1.06, "RPBE": -0.99}, "barrier_eV": {"r²SCAN": 1.04, "PBEsol": 0.95, "RPBE": 0.97}, "top_over_the_element_eV": {"r²SCAN": 0.05, "PBEsol": -0.11, "RPBE": -0.02}, "end_over_start_eV": {"r²SCAN": 0.89, "PBEsol": 0.91, "RPBE": 0.83}, "log10_of_the_hop's_rate_per_s": {"100 °C": {"r²SCAN": -1.1, "PBEsol": 0.1, "RPBE": -0.2, "spread": 1.2}, "400 °C": {"r²SCAN": 5.4, "PBEsol": 6.0, "RPBE": 5.9, "spread": 0.6}}, "in_r²SCAN": {"start's_distance_from_the_void_Å": 0.7, "at_the_start": {"neighbours": {"Pd": {"count": 9, "shortest_Å": 2.45, "mean_Å": 2.6}}, "charge_e": 0.68, "volume_Å³": 11.2, "moment_μB": 0.0, "atoms_near": "Pd 0.79 -2.27 0.51; Pd -1.37 2.04 0.61; Pd 1.03 -0.79 -2.18; Pd -1.18 0.87 -2.07; Pd 1.24 1.17 1.93; Pd 1.43 2.04 -0.66; Pd -1.65 -1.69 -1.08; Pd -0.90 -1.18 2.38; Pd 2.80 -0.43 -0.07; Si 1.54 -1.05 2.36; Si -2.56 0.26 1.71; Si -0.46 3.00 -1.64; Pd -3.43 0.41 -0.43"}, "host_atoms_displaced_over_1_Å_at_the_start": {"Pd": 1, "Si": 1}, "rise_in_the_cell's_pressure_on_insertion_GPa": 1.87, "estimated_change_at_a_relaxed_volume_eV": {"solution_energy": -0.1, "barrier": -0.04}, "at_the_top": {"neighbours": {"Pd": {"count": 9, "shortest_Å": 2.34, "mean_Å": 2.67}}, "charge_e": 0.73, "volume_Å³": 11.7, "moment_μB": 0.0, "atoms_near": "Pd 0.65 1.72 -1.46; Pd 0.38 -1.75 1.58; Pd -2.46 -0.08 -0.09; Pd 2.28 1.06 0.67; Pd -0.75 -2.34 -0.94; Pd -1.28 -0.29 -2.55; Pd 2.39 -1.60 -0.10; Pd -1.42 0.24 2.52; Pd -1.31 2.51 0.89; Pd 1.42 -1.21 -2.58; Si 2.84 0.35 -1.49; Si 0.86 -0.03 3.22; Pd -2.04 2.18 -1.69; Pd 0.75 2.23 2.61"}, "moving_most_across_the_top": "the guest", "at_the_end": {"neighbours": {"Pd": {"count": 8, "shortest_Å": 2.41, "mean_Å": 2.55}}, "charge_e": 0.7, "volume_Å³": 11.4, "moment_μB": 0.0}, "jump_Å": 2.3, "neighbours_left_behind": 5, "other_atoms_that_moved_over_1_Å": ["Pd 1.4", "Pd 1.3", "Pd 1.3", "Pd 1.2", "Si 1.1", "Pd 1.1", "Pd 1.1", "Pd 1.1", "Pd 1.0"], "band": [[0.0, 0.0], [0.1, 0.05], [0.1, 0.16], [0.2, 0.24], [0.4, 0.22], [0.5, 0.4], [0.8, 0.66], [1.2, 0.94], [1.8], [2.1, 1.09], [2.3, 1.01]], "other_bands'_tops_eV": ["1.16", "1.20", "1.11 (to no well)", "1.38 (unfinished)", "1.72 (unfinished)"], "moved_with_spin": false, "rise_in_the_cell's_pressure_from_start_to_top_GPa": 0.34}}, {"cell": 2, "solution_energy_eV": {"r²SCAN": -0.83, "PBEsol": -0.95, "RPBE": -0.81}, "barrier_eV": {"r²SCAN": 0.65, "PBEsol": 0.87, "RPBE": 0.61}, "top_over_the_element_eV": {"r²SCAN": -0.19, "PBEsol": -0.08, "RPBE": -0.21}, "end_over_start_eV": {"r²SCAN": -0.17, "PBEsol": 0.06, "RPBE": -0.18}, "log10_of_the_hop's_rate_per_s": {"100 °C": {"r²SCAN": 4.2, "PBEsol": 1.1, "RPBE": 4.7, "spread": 3.6}, "400 °C": {"r²SCAN": 8.3, "PBEsol": 6.6, "RPBE": 8.6, "spread": 2.0}}, "in_r²SCAN": {"start's_distance_from_the_void_Å": 0.4, "at_the_start": {"neighbours": {"Pd": {"count": 8, "shortest_Å": 2.41, "mean_Å": 2.56}}, "charge_e": 0.7, "volume_Å³": 11.0, "moment_μB": 0.0, "atoms_near": "Pd -0.33 -2.30 -0.63; Pd -0.69 0.36 2.30; Pd -0.24 2.40 0.49; Pd -0.81 1.40 -2.00; Pd 2.21 1.05 0.88; Pd 2.18 -0.92 -1.08; Pd -2.60 0.37 0.35; Pd 1.41 -1.79 1.62; Si 1.33 2.18 -1.34; Si 0.39 -1.13 -2.67; Pd -2.09 -0.93 -2.17; Pd -2.52 -2.26 1.01; Si -0.82 -1.97 2.89"}, "host_atoms_displaced_over_1_Å_at_the_start": {}, "rise_in_the_cell's_pressure_on_insertion_GPa": 1.76, "estimated_change_at_a_relaxed_volume_eV": {"solution_energy": -0.08, "barrier": -0.06}, "at_the_top": {"neighbours": {"Pd": {"count": 8, "shortest_Å": 2.37, "mean_Å": 2.56}, "Si": {"count": 2, "shortest_Å": 2.6, "mean_Å": 2.62}}, "charge_e": 0.68, "volume_Å³": 10.7, "moment_μB": 0.0, "atoms_near": "Pd -2.30 0.56 -0.22; Pd 2.14 -1.08 0.22; Pd 1.60 1.38 -1.28; Pd -1.22 -1.96 1.10; Pd 1.32 1.62 1.52; Si 0.82 -0.86 2.31; Pd -1.23 -1.56 -1.71; Si 0.00 0.10 -2.63; Pd -1.08 0.70 2.32; Pd -0.76 2.73 -0.15"}, "moving_most_across_the_top": "the guest", "at_the_end": {"neighbours": {"Pd": {"count": 10, "shortest_Å": 2.46, "mean_Å": 2.62}}, "charge_e": 0.66, "volume_Å³": 11.2, "moment_μB": 0.0}, "jump_Å": 2.49, "neighbours_left_behind": 3, "other_atoms_that_moved_over_1_Å": ["Pd 2.8", "Pd 1.3", "Si 1.3", "Pd 1.1"], "band": [[0.0, 0.0], [0.1, 0.06], [1.2, 0.76], [1.9, 0.64], [2.6], [2.7, 0.66], [2.5, -0.09]], "band's_warnings": ["neb_end_point"], "other_bands'_tops_eV": ["1.05", "1.27", "1.03 (unfinished)", "1.24 (unfinished)", "1.27 (unfinished)"], "moved_with_spin": false, "rise_in_the_cell's_pressure_from_start_to_top_GPa": 0.57}}, {"cell": 2, "solution_energy_eV": {"r²SCAN": -0.71, "PBEsol": -0.74, "RPBE": -0.67}, "barrier_eV": {"r²SCAN": 0.74, "PBEsol": 0.67, "RPBE": 0.64}, "top_over_the_element_eV": {"r²SCAN": 0.03, "PBEsol": -0.08, "RPBE": -0.04}, "end_over_start_eV": {"r²SCAN": 0.18, "PBEsol": 0.14, "RPBE": 0.13}, "log10_of_the_hop's_rate_per_s": {"100 °C": {"r²SCAN": 2.9, "PBEsol": 3.9, "RPBE": 4.3, "spread": 1.4}, "400 °C": {"r²SCAN": 7.6, "PBEsol": 8.2, "RPBE": 8.4, "spread": 0.8}}, "in_r²SCAN": {"start's_distance_from_the_void_Å": 0.5, "at_the_start": {"neighbours": {"Pd": {"count": 9, "shortest_Å": 2.35, "mean_Å": 2.63}, "Si": {"count": 1, "shortest_Å": 2.57, "mean_Å": 2.57}}, "charge_e": 0.67, "volume_Å³": 11.1, "moment_μB": 0.0, "atoms_near": "Pd -0.08 0.14 -2.34; Pd -2.05 1.28 0.18; Pd 0.95 -2.01 0.98; Si 1.08 0.02 2.33; Pd 2.54 0.29 0.34; Pd 0.53 2.45 -0.81; Pd -1.25 -0.60 2.30; Pd -2.12 -1.34 -1.08; Pd 0.05 2.14 1.89; Pd 1.94 -1.60 -1.58; Si -3.30 -0.63 0.94"}, "host_atoms_displaced_over_1_Å_at_the_start": {}, "rise_in_the_cell's_pressure_on_insertion_GPa": 1.97, "estimated_change_at_a_relaxed_volume_eV": {"solution_energy": -0.11, "barrier": 0.0}, "at_the_top": {"neighbours": {"Pd": {"count": 8, "shortest_Å": 2.44, "mean_Å": 2.6}, "Si": {"count": 1, "shortest_Å": 2.67, "mean_Å": 2.67}}, "charge_e": 0.65, "volume_Å³": 11.6, "moment_μB": 0.0, "atoms_near": "Pd 2.33 -0.29 0.68; Pd -1.52 -0.30 -1.90; Pd -0.73 2.22 -0.86; Pd 0.57 -1.98 -1.40; Pd -0.94 1.59 1.76; Pd -0.53 -2.36 1.06; Si -0.37 -0.58 2.57; Pd 1.12 0.63 -2.35; Pd 1.66 2.30 1.12; Pd -3.10 0.49 0.24"}, "moving_most_across_the_top": "Si, 4.4 Å from the guest", "at_the_end": {"neighbours": {"Pd": {"count": 8, "shortest_Å": 2.5, "mean_Å": 2.65}}, "charge_e": 0.64, "volume_Å³": 12.4, "moment_μB": 0.0}, "jump_Å": 2.2, "neighbours_left_behind": 5, "other_atoms_that_moved_over_1_Å": ["Si 2.1", "Pd 1.8", "Pd 1.3", "Pd 1.0"], "band": [[0.0, 0.0], [0.1, 0.08], [0.6, 0.24], [1.3], [1.7, 0.28], [2.0, 0.06], [2.2, -0.04]], "other_bands'_tops_eV": ["0.61", "1.00", "0.84 (unfinished)", "0.86 (unfinished)", "1.12 (unfinished)"], "moved_with_spin": false, "rise_in_the_cell's_pressure_from_start_to_top_GPa": 0.02}}, {"cell": 3, "doubts": ["Some of these results are doubtful; see the notes after them."], "solution_energy_eV": {"r²SCAN": -0.91, "RPBE": -0.92}, "end_over_start_eV": {"PBEsol": 0.48, "RPBE": 0.39}, "log10_of_the_hop's_rate_per_s": {"100 °C": {"r²SCAN": 6.9, "PBEsol": 5.0, "RPBE": 6.8, "spread": 1.9}, "400 °C": {"r²SCAN": 9.8, "PBEsol": 8.8, "RPBE": 9.8, "spread": 1.0}}, "in_r²SCAN": {"start's_distance_from_the_void_Å": 3.0, "at_the_start": {"neighbours": {"Pd": {"count": 9, "shortest_Å": 2.51, "mean_Å": 2.62}}, "charge_e": 0.64, "volume_Å³": 11.6, "moment_μB": 0.0, "atoms_near": "Pd 1.46 -1.85 -0.86; Pd -0.08 2.42 -0.68; Pd 1.67 0.12 1.91; Pd 0.32 0.33 -2.50; Pd -1.67 0.06 1.95; Pd -1.43 -2.01 -0.75; Pd -2.56 0.51 -0.66; Pd 0.15 -2.25 1.57; Pd 2.52 1.45 -0.47; Pd -0.10 2.37 1.98; Si -2.02 2.35 0.71"}, "host_atoms_displaced_over_1_Å_at_the_start": {"Pd": 4, "Si": 1}, "rise_in_the_cell's_pressure_on_insertion_GPa": 1.57, "estimated_change_at_a_relaxed_volume_eV": {"solution_energy": -0.08, "barrier": -0.05}, "at_the_top": {"neighbours": {"Pd": {"count": 8, "shortest_Å": 2.37, "mean_Å": 2.5}}, "charge_e": 0.69, "volume_Å³": 10.7, "moment_μB": 0.0, "atoms_near": "Pd -2.23 0.41 0.68; Pd 1.31 1.72 0.97; Pd 1.83 -0.23 -1.50; Pd -0.61 -2.25 0.63; Pd -1.38 -0.08 -2.00; Pd 1.98 -1.03 1.23; Pd -0.44 2.49 -1.05; Pd -0.20 -0.17 2.76; Si 2.03 2.22 -1.53; Pd -1.32 2.62 2.04; Pd 1.87 -2.96 -0.71"}, "moving_most_across_the_top": "Si, 4.4 Å from the guest", "at_the_end": {"neighbours": {"Pd": {"count": 7, "shortest_Å": 2.4, "mean_Å": 2.49}}, "charge_e": 0.72, "volume_Å³": 11.1, "moment_μB": 0.0}, "jump_Å": 2.44, "neighbours_left_behind": 5, "other_atoms_that_moved_over_1_Å": ["Pd 1.9", "Pd 1.4", "Si 1.3", "Pd 1.1", "Pd 1.1"], "band": [[0.0, 0.0], [0.1, 0.15], [0.2, 0.16], [0.5, 0.23], [1.6, 0.09], [1.8, 0.09], [1.9, 0.04], [2.3, 0.04], [2.2, 0.22], [2.2, 0.47], [2.4, 0.39]], "other_bands'_tops_eV": ["0.89", "0.98", "1.10", "1.20", "1.15 (unfinished)", "1.20 (unfinished)"], "moved_with_spin": false, "rise_in_the_cell's_pressure_from_start_to_top_GPa": 0.49}, "notes_on_the_results": {"doubts": ["The motion across the top is chiefly that of other atoms, so the barrier of the hopping atom's own step may differ."]}}, {"cell": 3, "took_the_site_of_a_host_atom": "Si", "solution_energy_eV": {"r²SCAN": -0.95, "PBEsol": -1.18, "RPBE": -0.96}, "barrier_eV": {"r²SCAN": 0.92, "PBEsol": 1.03, "RPBE": 0.89}, "top_over_the_element_eV": {"r²SCAN": -0.03, "PBEsol": -0.15, "RPBE": -0.06}, "end_over_start_eV": {"r²SCAN": 0.08, "PBEsol": 0.06, "RPBE": 0.1}, "log10_of_the_hop's_rate_per_s": {"100 °C": {"r²SCAN": 0.4, "PBEsol": -1.1, "RPBE": 0.8, "spread": 1.9}, "400 °C": {"r²SCAN": 6.2, "PBEsol": 5.4, "RPBE": 6.4, "spread": 1.0}}, "in_r²SCAN": {"start's_distance_from_the_void_Å": 1.5, "at_the_start": {"neighbours": {"Pd": {"count": 9, "shortest_Å": 2.44, "mean_Å": 2.62}, "Si": {"count": 1, "shortest_Å": 2.72, "mean_Å": 2.72}}, "charge_e": 0.7, "volume_Å³": 11.2, "moment_μB": 0.0}, "host_atoms_displaced_over_1_Å_at_the_start": {"Pd": 9, "Si": 2}, "rise_in_the_cell's_pressure_on_insertion_GPa": 1.35, "estimated_change_at_a_relaxed_volume_eV": {"solution_energy": -0.06, "barrier": -0.06}, "at_the_top": {"neighbours": {"Pd": {"count": 8, "shortest_Å": 2.39, "mean_Å": 2.6}}, "charge_e": 0.73, "volume_Å³": 12.0, "moment_μB": 0.0, "atoms_near": "Pd -0.92 -2.20 -0.12; Pd -0.97 1.79 -1.27; Pd 2.03 1.30 0.11; Pd 1.51 -1.23 1.68; Pd -1.19 -0.82 2.18; Pd 1.17 0.52 -2.43; Pd -2.79 -0.07 0.01; Pd -1.53 -0.69 -2.34; Si 1.45 0.94 2.46; Pd -1.90 2.01 1.36"}, "moving_most_across_the_top": "the guest", "at_the_end": {"neighbours": {"Pd": {"count": 10, "shortest_Å": 2.5, "mean_Å": 2.67}}, "charge_e": 0.69, "volume_Å³": 11.6, "moment_μB": 0.0}, "jump_Å": 2.61, "neighbours_left_behind": 5, "other_atoms_that_moved_over_1_Å": ["Si 2.3", "Pd 2.0", "Pd 1.9"], "band": [[0.0, 0.0], [0.3, 0.24], [0.6, 0.54], [1.4, 0.95], [1.9, 0.75], [2.5, 0.25], [2.6, 0.1]], "other_bands'_tops_eV": ["0.95", "0.98", "1.02", "1.02"], "moved_with_spin": false, "rise_in_the_cell's_pressure_from_start_to_top_GPa": 0.62}}], "run_times": ["a search for paths on the learned potential PET-MAD-S 1.6 (101 atoms): 6,241 s on 16 vCPUs (AMD EPYC).", "r²SCAN relaxations and elastic bands in our DFT code, for a guest in a void, 15 runs (101 atoms): 59 to 193 s each on one H100.", "searches for saddles and their ends with a learned potential, and not DFT, 7 runs (101 atoms): 60 to 112 s each on one shared H100.", "searches for lower electronic states, and single points in r²SCAN, PBEsol and RPBE, in our DFT code, 7 runs (100 to 101 atoms): 33 to 115 s each on one H100.", "a search for paths on the learned potential PET-MAD-S 1.6, 2 runs (101 atoms): 2,237 to 2,261 s each on 4 vCPUs (AMD EPYC).", "r²SCAN relaxation of an element's crystal in our DFT code (4 atoms): 23 s on 8 vCPUs (AMD EPYC).", "PBEsol relaxation of an element's crystal in our DFT code (4 atoms): 18 s on 8 vCPUs (AMD EPYC).", "RPBE relaxation of an element's crystal in our DFT code (4 atoms): 18 s on 8 vCPUs (AMD EPYC).", "searches for lower electronic states, and single points in r²SCAN, PBEsol and RPBE, in our DFT code, 2 runs (100 atoms): 31 to 34 s each on one H200."]}